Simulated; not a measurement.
{"formula": "ScH2Br3", "space_group": "P6_3/mmc", "property": "relaxed structure and formation energy", "method": {"name": "r²SCAN+rVV10", "program": "dft", "known_error": "On molecular and organic crystals with hydrogen in our tests, none with a Hubbard U, it put 14 formation energies 0.1 eV per atom below their measured enthalpies, and made volumes 5% too small, on average. Its competing phases and elements may have used any of our builds. Put on one zero, their energies agreed within 0.13 meV per atom in nine of ten, but about one magnetic run in fifty ended in another state."}, "notes": ["A learned potential took the relaxation's first steps, and DFT finished it. No distortion of lower symmetry was looked for, except any that an order of spins or orbitals brings, so the crystal may be unstable against one.", "The hull is built from a list of measured and predicted phases of these elements, in the same method. Most of those were relaxed by a learned potential and then loosely by DFT, which in a few left the potential's cell as it was.", "In our tests the cohesive energies of 22 transition metals missed by 0.4 eV per atom on average, and a compound carries its elements' errors in proportion.", "The formation energy leaves out zero-point energy, which matters with so much hydrogen.", "The formation energy is relative to hcp Sc (ferromagnetic in r²SCAN+rVV10, unlike the real metal; the moments lower that metal by about 40 meV per Sc atom), H₂ molecules and solid Br₂.", "Our list of phases has no other structure of this formula, so none was compared.", "The gap of a halide in r²SCAN+rVV10 is typically 25 to 35% too narrow, by our tests."], "values": {"formation_energy_eV_per_atom": -1.249, "energy_above_hull_meV_per_atom": 55, "cohesive_energy_eV_per_atom": 3.47, "band_gap_eV": 2.14, "gap_is_direct": true, "least_direct_gap_eV": 2.14, "density_g_per_cm3": 3.03, "volume_Å3_per_atom": 26.23, "magnetic_order": "none", "dimensions_of_bonding": 1, "is_polar": false, "nearest_neighbours_Å": {"H–H": 0.74, "Sc–Br": 2.65}, "neighbours": {"Sc": "6 Br at 2.65 Å and 2 Sc at 3.31 Å [ScBr₆ octahedron, angles 85 to 95°]", "H": "1 H at 0.74 Å", "Br": "2 Sc at 2.65 Å (77° apart)"}, "lowest_mixture_of_other_formulas": [{"formula": "ScBr3", "space_group": "R-3", "share_of_atoms": 0.667, "formation_energy_eV_per_atom": -1.954, "structure_is_by_analogy": true}, {"formula": "H2", "space_group": "I4/mmm", "share_of_atoms": 0.333, "formation_energy_eV_per_atom": -0.004, "structure_is_from": "the Materials Project"}], "energy_above_that_mixture_meV_per_atom": 55}, "structure": {"cell": {"a": 7.414, "c": 6.611}, "sites": [["Sc", "2a", 0, 0, 0], ["H", "4f", "1/3", "2/3", 0.1937], ["Br", "6h", 0.8387, 0.6774, 0.25]], "relaxed_in": "r²SCAN+rVV10", "before_relaxation": {"source": "a calculated one from the Alexandria database", "space_group": "P6_3/mmc", "cell": {"a": 7.684, "c": 6.666}, "sites": [["Sc", "2a", 0, 0, 0], ["H", "4f", "1/3", "2/3", 0.1937], ["Br", "6h", 0.8435, 0.687, 0.25]]}}, "notes_on_the_results": {"notes": ["Through its 6 Br, Sc shares faces with 2 Sc.", "The strongest bonds, judged by their lengths, form chains and separate H₂ groups, and the shortest contact between those is H–Br at 3.67 Å. Between atoms other than H it is Br–Br at 3.83 Å.", "No moments survive from a start with parallel spins.", "The band gap is direct, at Γ."]}, "run_times": {"relaxation_and_ground_state": ["The learned potential PET-MAD, first guess at the structure, which DFT may not use (12 atoms): 13 s on 4 vCPUs (AMD EPYC).", "r²SCAN+rVV10 single point (12 atoms, 36 k-points, spin-polarised): 21 s on 4 vCPUs (Intel Xeon).", "r²SCAN+rVV10 relaxation (12 atoms, 36 k-points, 7 steps): 15 s on 4 vCPUs (Intel Xeon).", "r²SCAN+rVV10 relaxation (12 atoms, 150 k-points, 2 steps): 10 s on 16 vCPUs (Intel Xeon).", "r²SCAN+rVV10 single point with band energies (12 atoms, 36 k-points, bands at 40 k-points): 6 s on 16 vCPUs (Intel Xeon).", "r²SCAN+rVV10 single point with band energies (12 atoms, 36 k-points, bands at 3 k-points): 11 s on 4 vCPUs (Intel Xeon).", "Together these used 8.3 vCPU-minutes."]}}